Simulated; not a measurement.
{"property": "capture of carriers at a defect's level", "host": "monoclinic HfO₂", "formula": "HfO2", "space_group": "P2_1/c", "defect": "N on a site of O next to Y on a site of Hf", "symbol": "N_O–Y_Hf", "level": "(+3/+2)", "lies_on": "site 2 of O's 2 kinds (3 Hf at a mean 2.08 Å in the crystal)", "method": "Every value is calculated by DFT, and not measured, in our plane-wave PAW DFT code. Each is under its method's name: the screened hybrid HSE06; DD-r²SCAN, which is r²SCAN with a share of 1/ε∞ = 0.22 of unscreened exact exchange; the middle-range hybrid HISS; or plain r²SCAN, whose gap is too narrow. The cell has 144 sites, on r²SCAN's lattice, with one mean-value k-point and smooth cutoffs centred on 510 eV (HSE06 and HISS) and 540 eV (DD-r²SCAN and r²SCAN). Each charge's start came from a search of many sites, shapes and spins in r²SCAN and HSE06, on an earlier build. HSE06 relaxed those starts. To find two states that a downhill path joins, one charge's structure is then given the other charge and relaxed. Each method relaxed both states at those spins, and followed each along the line through the minima, with closed shells kept unpolarised. Lower electronic states were searched for at both minima's structures, and not at the other points. The points take a looser SCF tolerance than the default, which moved a test's energy by under 0.2 meV. Where the carrier leaves its orbital on the defect, the difference of the two curves is extended as a straight line. Levels have Kumagai and Oba's correction (Phys. Rev. B 89, 195205), and count from that method's own band edges. The ions beyond the cell are added, as a second vibration that a point charge displaces, to the relaxation energies, Huang–Rhys factors, light, barriers and cross-sections. Cross-sections follow Alkauskas, Yan and Van de Walle (Phys. Rev. B 90, 075202), on each method's anharmonic curves. All take HSE06's electron–phonon coupling with the bands within 26 meV of the edge, uncorrected for the cell's charge, and a point charge's Sommerfeld factor at HSE06's harmonic mean mass. That analysis is by our own code. There is no spin–orbit coupling, dispersion term, vibrational entropy or narrowing of the gap by vibrations.", "lab_check": {"result": "This kind missed most of the marks that were set before it was compared with measurements. Only its levels passed. The figures are HSE06's, mostly for Si, Ge and GaN, and no gate oxide or silicon nitride was checked.", "levels": "Passed in HSE06 and DD-r²SCAN, and missed in the other two. 55 of 57 were found, and missed by 0.13 eV on average (10% of the gap), and by up to 0.67. DD-r²SCAN's missed by 0.13, HISS's by 0.18 and r²SCAN's by 0.28. Differences within a host missed by 0.14 eV, which is 90% of their mean size, though those over 0.2 eV had the right sign in 93% of pairs. The only three in oxides (Ga₂O₃ and ZnO) were all about 0.4 eV too shallow (34 to 71% of their depth). HSE06's gaps of GaN and AlN are 8% too narrow, and the other hybrids' 5 to 16% too wide. Oxides' gaps may be further off.", "relaxation_energies": "Missed. 20 were too large by 0.17 eV on average (53% of the measured mean), as an offset and not a factor, and the other hybrids' were larger still. In GaN about 0.07 eV of that comes from how the measured ones are defined. Changes within a host were good to 28%, and those over 0.1 eV had the right sign in 96% of pairs. Ten phonon energies were 37% too low, largely as they leave out the ions beyond the cell.", "light": "Missed. All 16 energies were too low, by 0.45 eV on average (17%; DD-r²SCAN's missed by 12% and HISS's by 11%) and by up to 1.3 in ZnO, though changes over 0.2 eV within a host all had the right sign. Ten widths in GaN were within 11% on average, but their order was unreliable.", "cross_sections": "Missed badly. 30 of 44 got a value. The 16 that release under three times their relaxation energy were off by a median factor of 10, and by up to 10⁵. The other 14 were off by a median factor of about 6,000, and by up to 10¹⁰ or more, nearly all too low, as were all 7 at attractive centres.", "barriers": "Missed. The cross-sections' own had a value for only 11, which missed by 0.02 eV on average, or as much as their size. Of the 16 classical barriers on the curves, 8 were under 0.1 eV, and the rest were 0.12 to 2.3 eV. So a high barrier or a small cross-section here doesn't show that the real capture is slow."}, "known_error": "A random sample, of 69 levels of 25 defects, was repeated in HSE06 in a cell about twice as large, at one k-point. In gaps over 2 eV the levels moved by 0.3% of the gap on average, the relaxation energies by 1.5% of their mean and the barriers by 5% of theirs. In narrower gaps those were 1.3%, 7% and 27%, the last mostly in a few cases. Cross-sections typically moved under twofold, but at worst by over 10⁵ (in Ge). By the later, fuller set of those repeats, about one in nine distances between the minima, and one in seven Huang–Rhys factors, moved by 10% or more. Searching 26 crossings in all coordinates changed their barriers by about 20% of their mean, and lowered 5 by over 0.1 eV. In a small cell, VASP's HSE06 repeated 172 sums of the two relaxation energies to 0.3% of their mean in the wider gaps, and to 0.5% in the narrower. In one more it ended in another electronic state, and was 55% higher. A barrier that rests on an extended curve is rough. Searching 61 defects again, with three times the random moves, found a lower state at 7 of their 183 stable charges (4%).", "definitions": "Q is the mass-weighted distance along the straight line from the higher charge's minimum (x = 0) to the lower's (x = 1). A charge's relaxation energy is its energy at the other's structure above its own minimum. Its phonon energy is from the cell's curvature along Q about that minimum, and its Huang–Rhys factor counts the phonons in its relaxation. A barrier on the curves is the least classical energy at which the two states meet, with the carrier at its band's edge. Tunnelling or a crossing off the line can make a real activation energy far lower, and a repulsive centre's field adds to it. Marcus's is (released − λ)²/4λ, for the mean relaxation energy λ, where the two are within twofold. A capture is inverted if it releases more than the final charge's relaxation energy. Light's energies are vertical ones, between the level and that band's edge. They're given where they lie in the gap and both charges keep the carrier on the defect, and don't show that it glows. A width is at half height, for a Gaussian. It takes one vibration along the line for all those in the cell, and so is narrower than they would give wherever soft and stiff ones both take part. A cross-section is for direct capture by many phonons alone, into one final structure, and is the coefficient over √(3kT/m), with the density-of-states mass. It leaves out capture through excited or hydrogen-like states, other vibrations, Auger capture and light, so a real one can be far larger. The carrier is taken to be in its band, though many oxides trap holes by themselves. A host's atom between the sites, with an empty site beside it, has sometimes just swung aside by about 1 Å, with its bonds whole. A small v is a vacancy.", "notes_with_values_in_HSE06_unless_they_name_another_method": ["In this host HSE06 traps a hole with no defect, about 0.11 eV from its band's edge. So a defect binds one only by as much as its level is deeper than that.", "Some of these results are doubtful; see the notes after them."], "band_gap_eV": {"HSE06": 5.72, "DD-r²SCAN": 6.58, "HISS": 6.58, "r²SCAN": 4.59}, "level_above_valence_band_eV": {"HSE06": 1.45, "DD-r²SCAN": 1.89, "HISS": 1.95, "r²SCAN": 0.69}, "distance_between_the_minima_u½Å": {"HSE06": 2.93, "DD-r²SCAN": 2.94, "HISS": 2.95, "r²SCAN": 2.84}, "longest_move_of_an_atom_Å": {"HSE06": 0.18, "DD-r²SCAN": 0.18, "HISS": 0.18, "r²SCAN": 0.18}, "part_of_each_relaxation_energy_from_ions_beyond_the_cell_eV": 0.28, "states": [{"charge": 3, "net_spin_μB": 1, "structure_in_HSE06": "One Y lies on a 7-fold site of Hf, with 6 O at 2.12 to 2.35 Å and 1 N at 2.74 Å. One N lies between the sites, with 2 O at 1.31 to 1.35 Å, 2 Hf at 2.31 to 2.63 Å and 1 Y at 2.74 Å. One O lies between the sites, with 1 N at 1.31 Å, 1 Hf at 2.22 Å, 4 O at 2.24 to 2.85 Å and 1 Y at 2.35 Å. A 3-fold site of O is empty, 2.25 Å from the Y, 1.09 Å from the N and 1.99 Å from the O. A 3-fold site of O is empty, 2.21 Å from the Y, 2.34 Å from the N and 1.07 Å from the O. The two empty sites are 2.79 Å apart.", "relaxation_is_a_rough_one_from_an_extended_curve_in": "r²SCAN", "relaxation_energy_eV": {"HSE06": 1.36, "DD-r²SCAN": 1.43, "HISS": 1.49, "r²SCAN": 1.21}, "phonon_energy_meV": {"HSE06": 34, "DD-r²SCAN": 35, "HISS": 35, "r²SCAN": 33}, "Huang_Rhys_factor": {"HSE06": 35.0, "DD-r²SCAN": 36.0, "HISS": 38.0, "r²SCAN": 31.0}}, {"charge": 2, "net_spin_μB": 0, "structure_in_HSE06": "One Y lies on a 7-fold site of Hf, with 6 O at 2.14 to 2.28 Å and 1 N at 2.69 Å. One O lies between the sites, with 1 N at 1.42 Å, 1 Hf at 2.16 Å, 1 Y at 2.28 Å and 3 O at 2.35 to 2.64 Å. A 3-fold site of O is empty, 2.18 Å from the Y, 2.44 Å from the N and 1.07 Å from the O.", "relaxation_energy_eV": {"HSE06": 1.37, "DD-r²SCAN": 1.43, "HISS": 1.48, "r²SCAN": 1.28}, "phonon_energy_meV": {"HSE06": 32, "DD-r²SCAN": 33, "HISS": 34, "r²SCAN": 32}, "Huang_Rhys_factor": {"HSE06": 37.0, "DD-r²SCAN": 38.0, "HISS": 39.0, "r²SCAN": 35.0}}], "electron_capture": {"reaction": "N_O–Y_Hf(+3) + e⁻ → N_O–Y_Hf(+2)", "centre": "attractive", "energy_released_eV": {"HSE06": 4.27, "DD-r²SCAN": 4.69, "HISS": 4.62, "r²SCAN": 3.9}, "Marcus's_barrier_eV": {"HSE06": 1.54, "DD-r²SCAN": 1.87, "HISS": 1.67, "r²SCAN": 1.41}, "emitted_light_eV": {"HSE06": 2.9, "DD-r²SCAN": 3.27, "HISS": 3.15, "r²SCAN": 2.61}, "its_width_at_0_K_eV": {"HSE06": 0.57, "DD-r²SCAN": 0.58, "HISS": 0.59, "r²SCAN": 0.55}, "absorbed_light_that_frees_the_carrier_eV": {"HSE06": 5.63, "DD-r²SCAN": 6.12, "HISS": 6.11}, "doubts_on_the_cross_section": "In HSE06 the capture releases over three times its relaxation energy, where one vibration gives far too little, and other routes usually take over. An attractive centre often captures much faster through its hydrogen-like states.", "direct_multiphonon_cross_section_at_300_K_cm²": {"HSE06": "under 1e-24", "DD-r²SCAN": "under 1e-24", "HISS": "under 1e-24", "r²SCAN": "under 1e-24"}, "in_HSE06": {"coupling_eV_per_u½Å": 0.0072, "coupling_taken_at": "N_O–Y_Hf(+2)", "Sommerfeld_factor_at_300_K": 31.0}}, "hole_capture": {"reaction": "N_O–Y_Hf(+2) + h⁺ → N_O–Y_Hf(+3)", "centre": "repulsive", "energy_released_eV": {"HSE06": 1.45, "DD-r²SCAN": 1.89, "HISS": 1.95, "r²SCAN": 0.69}, "barrier_rests_on_an_extended_curve_in": "HSE06 and r²SCAN", "barrier_on_the_curves_eV": {"HSE06": 0.0, "DD-r²SCAN": 0.04, "HISS": 0.04, "r²SCAN": 0.06}, "Marcus's_barrier_eV": {"HSE06": 0.0, "DD-r²SCAN": 0.04, "HISS": 0.04, "r²SCAN": 0.06}, "emitted_light_eV": {"HSE06": 0.09, "DD-r²SCAN": 0.46, "HISS": 0.47}, "absorbed_light_that_frees_the_carrier_eV": {"HSE06": 2.82, "DD-r²SCAN": 3.31, "HISS": 3.43, "r²SCAN": 1.97}, "no_cross_section": "No usable electron–phonon coupling was obtained."}, "agreement_between_methods": {"the_level_lies": {"in the gap's lower half": "HSE06, DD-r²SCAN, HISS and r²SCAN"}, "the_lower_barrier_on_the_curves_is": {"the hole's": "HSE06, DD-r²SCAN, HISS and r²SCAN"}, "the_electron's_capture_is": {"inverted": "HSE06, DD-r²SCAN, HISS and r²SCAN"}, "the_hole's_capture_is": {"inverted": "HSE06, DD-r²SCAN and HISS", "not inverted": "r²SCAN"}, "range_of_λ_among_the_hybrids_as_percent_of_its_mean": 8}, "atoms_in_HSE06": {"orbital_that_takes_the_carrier": "By Löwdin's projections at x = 0.5 and one k-point, which can make like atoms differ, it has 44% on N1 (mostly p), 20% on O1 (mostly p), 12% on O2 (mostly p) and 7% on Hf3 (mostly d), and 1% on the half of the atoms that is furthest from the defect.", "bonds_and_near_distances_that_change_most_Å_from_+3_to_+2": ["Hf2–N1 2.634 → 2.410", "Hf5–O2 2.591 → 2.427", "Hf3–O1 3.104 → 2.983", "O2–N1 1.353 → 1.471", "Hf3–O2 2.268 → 2.161", "O1–O2 2.24 → 2.35", "N1–O1 1.313 → 1.415"], "columns": "atom | place at x = 0, in Å from the defect's middle | move to x = 1, in Å | moments at x = 0 and 1, in μB | Bader charges likewise", "nearest_atoms": ["Y1 | -0.91 -1.25 -0.65 | 0.00 0.05 0.01 | 0.01 0.00 | 2.26 2.26", "N1 | 0.35 0.53 1.00 | 0.01 -0.15 0.10 | 0.45 0.00 | 0.08 -0.29", "O1 | 0.35 0.70 -0.30 | 0.00 -0.04 0.02 | 0.21 0.00 | -0.80 -0.92", "O3 | -1.59 -2.62 -2.13 | 0.01 0.01 0.00 | 0.00 0.00 | -1.40 -1.41", "O5 | -2.00 -2.69 0.60 | 0.00 0.02 0.01 | 0.00 0.00 | -1.41 -1.41", "Hf1 | 2.23 1.61 -1.03 | -0.06 -0.04 0.04 | 0.02 0.00 | 2.76 2.77", "Hf2 | 1.81 -1.58 1.58 | -0.04 0.06 -0.02 | 0.03 0.00 | 2.73 2.73", "O6 | -1.83 0.04 -2.27 | -0.02 0.01 -0.02 | 0.00 0.00 | -1.42 -1.42", "Hf3 | -1.61 1.13 2.08 | 0.09 -0.01 -0.07 | 0.05 0.00 | 2.71 2.70", "Hf4 | -0.48 1.18 -3.38 | 0.00 0.00 0.00 | 0.00 0.00 | 2.75 2.75", "Hf5 | 1.21 1.41 4.21 | -0.01 0.00 -0.04 | 0.00 0.00 | 2.77 2.77"]}, "curves_in_HSE06": {"columns": "x | Q in u½Å | the cell's energy in eV above its own minimum, of N_O–Y_Hf(+3) | of N_O–Y_Hf(+2). Brackets mark a point that the curve leaves out, as one charge's electrons are changing their state there or before it, and a dash one that wasn't obtained.", "points": ["-1.42 | -4.15 | 2.611 | 6.368", "-1.06 | -3.09 | 1.410 | 4.623", "-0.70 | -2.06 | 0.610 | 3.176", "-0.35 | -1.03 | 0.148 | 1.993", "0.00 | 0.00 | 0.000 | 1.090", "0.25 | 0.73 | 0.072 | 0.612", "0.50 | 1.47 | 0.282 | 0.271", "0.75 | 2.20 | 0.621 | 0.068", "1.00 | 2.93 | 1.079 | 0.000", "1.36 | 3.98 | (1.883) | 0.140", "1.74 | 5.11 | (2.413) | 0.601", "2.13 | 6.25 | – | 1.403", "2.54 | 7.45 | – | 2.605"]}, "host_crystal": {"primitive_cell_Å": ["5.1136 0.0000 -0.0068", "0.0000 5.1816 0.0000", "-0.8647 0.0000 5.2237"], "supercell_matrix": [[-1, 2, -1], [1, 2, 1], [2, -1, -1]], "nearest_image_Å": 12.4, "means_over_directions_in_r²SCAN": {"optical_permittivity": 4.55, "static_permittivity": 17.6, "mean_longitudinal_optical_phonon_meV": 83}, "masses_of_one_band_and_valley_in_HSE06": {"electron": {"density_of_states": 1.6, "harmonic_mean": 1.3}, "hole": {"density_of_states": 3.1, "harmonic_mean": 2.7}}}, "notes_on_the_results": {"notes_with_values_in_HSE06_unless_they_name_another_method": ["This N_O–Y_Hf(+3) lies 0.09 eV above the lowest that was found at that charge, and so is metastable. The level between the two charges' lowest states is at 1.54 eV from the valence band's edge.", "In N_O–Y_Hf(+3), N has left its site."]}, "run_times": ["HSE06 relaxation and search for lower electronic states in our DFT code, 4 runs (144 atoms): 32 to 45 s each on one H100.", "HSE06 in our DFT code: both charges' relaxations, the points of both curves, and the searches for lower electronic states (144 atoms): 223 s on one H100.", "HSE06 relaxation of the perfect supercell, and band edges in the primitive cell, in our DFT code (144 atoms): 19 s on one H200.", "HSE06 electron–phonon couplings with the band edges in our DFT code (144 atoms): 169 s on one H100.", "DD-r²SCAN in our DFT code: both charges' relaxations, the points of both curves, and the searches for lower electronic states (144 atoms): 290 s on one H100.", "DD-r²SCAN relaxation of the perfect supercell, and band edges in the primitive cell, in our DFT code (144 atoms): 17 s on one H200.", "HISS in our DFT code: both charges' relaxations, the points of both curves, and the searches for lower electronic states (144 atoms): 274 s on one H100.", "HISS relaxation of the perfect supercell, and band edges in the primitive cell, in our DFT code (144 atoms): 49 s on one H200.", "r²SCAN in our DFT code: both charges' relaxations, the points of both curves, and the searches for lower electronic states (144 atoms): 1,263 s on 32 vCPUs (Intel Xeon 6975P-C).", "r²SCAN relaxation of the perfect supercell, and band edges in the primitive cell, in our DFT code (144 atoms): 20 s on 32 vCPUs (AMD EPYC)."]}